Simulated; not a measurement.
{"formula": "Nb2V3Mo3", "space_group": "Immm", "property": "electric field gradients and quadrupole couplings", "method": {"name": "r²SCAN", "program": "dft", "known_error": "In our tests on 74 crystals, 83 quadrupole couplings of various elements lay typically 10% from the measured ones, and within 25% four times in five, though small ones can be far off."}, "notes": ["The gradients are for atoms at rest. Vzz is the tensor's principal value of largest size. A coupling is the size of eQVzz/h, for the isotope's tabulated quadrupole moment Q (Stone, IAEA, INDC(NDS)-0833, 2021). A site's number counts its element's sites in the structure's order."], "caution": "Some of these results are doubtful; see the notes after them.", "structure": {"cell": {"a": 3.123, "b": 4.487, "c": 17.385}, "sites": [["Nb", "4i", 0, 0, 0.2487], ["V", "2a", 0, 0, 0], ["V", "4j", 0.5, 0, 0.3821], ["Mo", "2c", 0.5, 0.5, 0], ["Mo", "4j", 0.5, 0, 0.1189]], "relaxed_in": "r²SCAN", "starting_structure": "a calculated one from the Alexandria database"}, "values": {"sites": {"Nb": {"Vzz_1e21_V_per_m2": -4.68, "asymmetry": 0.92, "Vzz_axis": "along c", "isotope": "93Nb", "quadrupole_coupling_size_MHz": 36.2, "highest_NQR_line_MHz": 5.6}, "V1": {"Vzz_1e21_V_per_m2": 0.36, "asymmetry": 0.95, "isotope": "51V", "quadrupole_coupling_size_MHz": 0.45, "highest_NQR_line_MHz": 0.087}, "V2": {"Vzz_1e21_V_per_m2": -0.68, "asymmetry": 0.18, "isotope": "51V", "quadrupole_coupling_size_MHz": 0.849, "highest_NQR_line_MHz": 0.181}, "Mo1": {"Vzz_1e21_V_per_m2": 3.71, "asymmetry": 0.79, "isotope": "95Mo", "quadrupole_coupling_size_MHz": 1.97, "highest_NQR_line_MHz": 0.541}, "Mo2": {"Vzz_1e21_V_per_m2": 1.42, "asymmetry": 0.93, "isotope": "95Mo", "quadrupole_coupling_size_MHz": 0.757, "highest_NQR_line_MHz": 0.203}}}, "ground_state": {"method": "r²SCAN", "program": "dft", "energy_above_hull_meV_per_atom": 54, "magnetic_order": "none"}, "notes_on_the_results": {"notes": ["By Löwdin's projections, Nb's d orbitals hold 4.45 electrons, and dxy + dx²−y² − (dxz + dyz)/2 − dz² is +0.05, with z along the axis of Vzz. These counts move charge from anions to cations, so they compare only between sites with like neighbours, and to about 0.03 electron. A positive imbalance makes Vzz more positive, but uneven p orbitals, which aren't counted, often outweigh it.", "At V1, V2, Mo1 and Mo2, a coarser mesh of k-points may change the gradient by up to a quarter, or by 0.04 × 10²¹ V/m² where it is small.", "Where the asymmetry is near 1, Vzz's sign and axis say little."]}, "run_times": {"this_property": ["r²SCAN single point with electric field gradients, 2 runs (8 atoms): 15 s (1,600 k-points) and 24 s (3,240 k-points) on 16 vCPUs (AMD EPYC).", "r²SCAN single point (8 atoms, 768 k-points): 34 s on 4 vCPUs (AMD EPYC).", "Together these used 13 vCPU-minutes."]}}